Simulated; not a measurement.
{"formula": "SiO2", "space_group": "I-42d", "property": "point defect", "of": {"defect": "interstitial O"}, "method": {"name": "r²SCAN supercell at one k-point, searched from several starting structures in PBEsol, corrected for its size, and set against HSE06's band edges", "program": "VASP 6.6.1, with our DFT code for the band edges and the permittivity, and pydefect 0.10.1 for the correction", "known_error": "This sort of defect wasn't checked systematically, but donors' levels deeper than 0.1 eV were 0.4 eV from measured ones on average, and anion vacancies' 0.6 eV; formation energies were 0.5 eV off for Schottky and Frenkel pairs, nearly all in halides, and a like calculation of neutral oxygen vacancies was 0.8 eV off."}, "notes": ["Charges from 0 to −2 were calculated, in a supercell of 48 atoms whose images lie 9.9 Å apart. There, at one mean-value k-point, away from Γ, VASP relaxed eight defect structures with PBEsol, and then, with r²SCAN, the best at each charge that the defect held. A relaxation stops, often at its first step in the second functional, once it is predicted to gain under 4 meV more in the first or 8 meV in the second, and that gain is counted. One that runs out of steps may have up to 50 meV left. The size correction (after Kumagai and Oba) uses a static permittivity of 3.7 to 3.9 by axis.", "Each charge's spin was chosen in PBEsol, at a k-point that splits degenerate levels, so a higher one may be the true one. Only the nearest neighbours are listed, so longer bonds may be left out.", "The remaining notes are on the crystal's structure and ground state.", "A real form can lie above another if it is made at high pressure or temperature. DFT can also misrank two forms, as r²SCAN puts rutile above anatase, and hcp Co above bcc.", "The gap in r²SCAN is typically 20 to 30% too narrow, by our tests."], "caution": "Some of these results are doubtful; see the notes after them.", "structure": {"cell": {"a": 4.951, "c": 7.315}, "sites": [["Si", "4a", 0, 0, 0], ["O", "8d", 0.0972, 0.25, 0.125]], "relaxed_in": "r²SCAN", "starting_structure": "a calculated one from the Materials Project"}, "values": {"stable_charges": null, "transition_levels": null, "formation_energy_with_fermi_level_at_valence_band_top_eV": null, "formation_energy_with_fermi_level_in_mid_gap_eV": null}, "ground_state": {"method": "r²SCAN", "program": "our DFT code", "energy_above_hull_meV_per_atom": 6, "magnetic_order": "none"}, "notes_on_the_results": {"notes": ["The band edges are HSE06's, by our DFT code, 7.7 eV apart. Aligned by the mean electrostatic potential, HSE06's valence-band top lies 0.89 eV below r²SCAN's, and its conduction-band bottom 0.27 eV above r²SCAN's, whose gap is 6.55 eV with the supercell's settings. Unless it is said below, a deep level stays put while those edges move, so its depth changes by that edge's shift.", "The defect's levels aren't settled, since at a charge of 0 and −2 the whole cell rearranged. Started from the same rearrangement, the perfect supercell gains nothing that matters in PBEsol, so the rearrangement is the defect's own, and reaches too far for this cell.", "The study goes on without counting those runs of the defect, so none of the numbers below is settled. That leaves no calculated state at a charge of 0, though one there may be stable. It may lie far lower, so any formation energy below may be far too high, and any charge beyond those that were calculated is a guess. As the Fermi level rises through the gap, the defect's charge goes from 0 to −1, then −2. (0/−1) isn't settled: at a charge of 0, a state that holds its hole may be missing. (−1/−2) lies 5.20 eV above the valence-band top and 2.51 eV below the conduction-band bottom. It isn't known whether the defect can turn positive.", "At a charge of −2, it has 2 Si at 1.71 Å. At a charge of −1, with one unpaired electron and 75% of the atoms' spin on one O, it has 2 Si at 1.88 Å and 2 O at 2.27 Å.", "Formation energy, not settled: 3.76 eV with the Fermi level in mid-gap (7.36 eV or less at the valence-band top and −2.61 eV at the conduction-band bottom), under the conditions of growth that favour the defect most, with a chemical potential, counted from the element at 0 K, of −1.10 eV for O, in equilibrium with O₂ gas at 1000 K and 1 bar. Under the conditions that favour it least, it costs 3.42 eV more. Where the energy is below zero, the defect would form until it had moved the Fermi level.", "At a charge of −2 the defect can capture a hole from the valence-band top, which frees 5.20 eV. Its luminescence isn't settled, since its levels aren't, so these numbers are only for information. The atoms then move, by 2.6 amu^½ Å in mass-weighted distance, and give 1.41 eV to phonons, so the emission peaks at 3.79 eV. Of that relaxation, 0.45 eV is the correction for the cell's size, mostly for the ions' polarisation beyond it. The motion and its forces are only those within the cell. By the forces that set off that motion, the phonons' mean energy is 72 meV, and so the Huang–Rhys factor is 20. That makes the band 0.75 eV wide at half its height in the cold, and 0.80 eV at 300 K. The two states' parabolas cross 2.5 eV up, which is the classical barrier to capture without light. Any error in HSE06's gap passes into these energies.", "At a charge of 0 and −2 at least one starting structure didn't settle, or rearranged the whole cell, and is left out.", "These further numbers aren't settled. States at a charge of 0 and −2 aren't counted, since the whole cell rearranged. If they are counted, then by r²SCAN's own states, at 0, −1 and −2, (0/−1) lies 3.43 eV below the conduction-band bottom, and (−1/−2) lies 2.63 eV below the conduction-band bottom. The formation energy in mid-gap is then 3.33 eV, under the conditions of growth that favour the defect most.", "The remaining notes are on the crystal's structure and ground state.", "The crystal lies 6 meV per atom above another structure of this formula, a measured one (COD 9005017) in space group P3_221."]}, "run_times": {"this_property": ["Our DFT code, r²SCAN single point (6 atoms, 5×5×5 k-mesh): 5 s on 4 vCPUs (AMD EPYC).", "Our DFT code, HSE06 single point (6 atoms, 75 k-points): 6 s on 16 vCPUs (AMD EPYC).", "Our DFT code, r²SCAN single point with band energies (6 atoms, 6×6×6 k-mesh, bands at 4 k-points): 5 s on 4 vCPUs (AMD EPYC).", "Our DFT code, r²SCAN DFPT Γ-point phonons, permittivity and Born charges with their ground state (6 atoms, 5×5×5 k-mesh, further k-points of its own for the field's response): 15 s on 4 vCPUs (AMD EPYC).", "pydefect, finite-size charge corrections, 9 runs: 1 to 2 s each on 4 vCPUs, summing to 17 s.", "Its runs, timed or not, include those on the perfect crystal, and any on an element, but not those behind its hull of competing phases."]}}